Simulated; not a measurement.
{"formula": "K2HgF6", "space_group": "P-3m1", "property": "refractive index and optical absorption", "method": {"name": "r²SCAN by independent particles, moved to HSE06's gap, without excitons, local fields, phonons or spin–orbit coupling", "program": "dft", "known_error": "We have no test on magnets, and in our tests on 54 other crystals with direct gaps over 1.2 eV, it missed the refractive index measured below the gap by 3% on average."}, "notes": ["The onsets share the error of HSE06's gap. We have no test on such magnets, and in our tests on 44 magnetic insulators of 3d metals HSE06 missed the measured gap by 0.7 eV on average.", "The remaining notes are on the crystal's structure and ground state.", "r²SCAN can choose the wrong magnetic order, or give one to a crystal that really has none."], "caution": "Some of these results are doubtful; see the notes after them.", "values": {"refractive_index_at_long_wavelengths": 1.83, "electronic_permittivity": 3.33, "refractive_index_at_589_nm": 2.02, "refractive_index_at_589_nm_by_polarisation": {"across c": 2.12, "along c": 1.79}, "birefringence_at_long_wavelengths": 0.212, "birefringence_at_589_nm": 0.409, "abbe_number": null, "onset_of_direct_absorption_at_1_per_μm_eV": 2.47, "onset_above_band_gap_eV": 0.09, "onset_of_direct_absorption_at_10_per_μm_eV": 2.64, "direct_absorption_at_589_nm_per_μm": 0, "efficiency_of_an_ideal_solar_cell_0.5_μm_thick_by_direct_absorption_percent": 10.4}, "structure": {"cell": {"a": 5.957, "c": 4.547}, "sites": [["K", "2d", "1/3", "2/3", 0.2759], ["Hg", "1a", 0, 0, 0], ["F", "6i", 0.1725, 0.8275, 0.7649]], "relaxed_in": "r²SCAN", "starting_structure": "a guess, made by putting other elements into another crystal's structure, and relaxing or resizing it with learned potentials"}, "ground_state": {"method": "r²SCAN", "program": "dft", "energy_above_hull_meV_per_atom": 0, "magnetic_order": "antiferromagnetic"}, "notes_on_the_results": {"notes": ["Every transition is moved up by 1.33 eV, which makes the least direct gap 2.47 eV, as in HSE06. The band gap in HSE06 is 2.38 eV, and without phonons nothing is absorbed between the two.", "The transition across r²SCAN's least direct gap is weak: its Kane energy 2|p|²/m is 0.08 eV, as a mean over polarisations (0.11 across c and 0.00 along c). The first transition at that point whose mean Kane energy is 1 eV or more lies 2.62 eV higher.", "Some polarisation reaches 1 per μm at 2.47 eV, but from 2.96 to 3.18 eV none does, and only at 3.36 eV do they all. By axis, it is first reached at 2.47 eV across c and 3.31 eV along c. In between, the strongest absorption falls back to 0.00 per μm, at 3.06 eV.", "Up to 9 eV, the mean ε₂, smoothed by 0.1 eV, has peaks of 2.2 at 2.7 eV, 6.1 at 3.9 eV and 7.7 at 5.1 eV.", "The mean index rises by 0.2518 from 656 to 486 nm, for an Abbe number of 4.0, which doesn't count, since the crystal absorbs at or near those wavelengths.", "Sunlight (AM1.5G) offers 7.8 mA/cm² above the band gap of 2.38 eV, of which a film 500 nm thick on a mirror, with no reflection at its front, absorbs 5.5 by direct transitions. With only the radiative loss of a perfect absorber with that gap, a film's efficiency would be 10.4%. That is as uncertain as the absorption near the edge.", "The shift exceeds the gap that it corrects, so the strength of the absorption near the edge is uncertain. Where that absorption is strong, the index is uncertain too, even at long wavelengths. In a magnet one shift for all transitions is crude, and those within an ion's own shell, which colour many such crystals, are missing. If p, d or f levels of Hg form a band edge, spin–orbit coupling mixes them, which can brighten a weak or forbidden transition, though not one that parity forbids, and can shrink the spread between polarisations.", "The order of its spins splits polarisations that the given structure makes alike, so the spread of the onsets is unsure, and the birefringence may owe something to that order.", "A weaker band lies below the main absorption, and the onset at 1 per μm may be either's.", "The remaining notes are on the crystal's structure and ground state.", "Learned potentials relaxed some other structures of this formula and put them higher, and DFT didn't calculate them, so one may still be lower.", "At its size, the gap in r²SCAN is typically 20 to 40% too narrow, by our tests, and can be under half the real one."]}, "run_times": {"this_property": ["HSE06 single point with band energies (18 atoms, 30 k-points, bands at 10 k-points, spin-polarised): 80 s on 16 vCPUs (Intel Xeon).", "r²SCAN single point with independent-particle optics (18 atoms, 192 k-points, 139 bands, k·p interpolation between the k-points, spin-polarised): 87 s on 16 vCPUs (Intel Xeon).", "r²SCAN single point with independent-particle optics (18 atoms, 192 k-points, 1 k-point for the optics, 24 empty bands, spin-polarised): 91 s on 16 vCPUs (Intel Xeon).", "Together these used 69 vCPU-minutes."]}}